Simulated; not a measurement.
{"subject": "Diffusion of Ru's own atoms along the coincidence interface of Ru(0001) with Al-terminated α-Al2O3(0001)", "series": ["Solutes and the host's own atoms diffusing along the coincidence interface of Ru(0001) with Al-terminated α-Al2O3(0001), in which the moving element changes", "Diffusion of the host's own atoms along interfaces of Ru (hcp), in which the liner or cap changes"], "method": "Plane-wave PAW r²SCAN, at a cutoff of 540 eV, with no spin–orbit coupling, zero-point energy, tunnelling or entropy. The periodic cell has 164 sites and one defect, 9.4 Å from its images. Its size is fixed, as are the atoms at its second interface, 14.9 Å away through the Ru and 9.7 Å on the other side. The perfect crystal's cell has 96 sites, and meshes that are about as dense. A learned potential proposed the defect's forms and the hops between them, some of several atoms at once, from 4.5 Å into the Ru, where heights are negative, to 1.0 Å beyond the interface. An optimiser of ours then relaxed on r²SCAN's forces the forms that might be lowest, and the forms and saddles of the lowest routes, aiming at 0.03 eV/Å, on 6 k-points and with a Gaussian smearing of 0.25 eV. Those runs had no spin. Hops in which atoms pass from site to site in a ring round the cell were left out. Each relaxed hop was traced from end to end, in steps that move no atom by more than about 1 Å, so a short one may have no points but its ends and its top. No frequencies were calculated. Each energy is a single point on 31 k-points, with a search for lower electronic states, extrapolated from a smearing of 0.15 eV. There the program solves a few k-points and interpolates to the rest, and the search's trials take a coarser mesh. The other methods are such single points on r²SCAN's deciding structures, on 31 k-points, scaled to their own volume of Ru: PBEsol (510 eV, lengths × 0.9954) and RPBE (510 eV, lengths × 1.0116). Lengths, charges and moments are r²SCAN's. A route is a chain of hops that carries the defect on without end, at least partly along the named direction, and its migration barrier is its highest point over that defect's lowest form. An activation energy adds the cost of forming that defect, with the host's atoms taken from or given to the perfect crystal.", "known_errors": "In random cases without a gap, a second search, twice as hard and on another potential, changed the easiest direction's value by 0.03 eV on average (2% of the mean value), and by over 0.1 eV in 4 of 32, and the other direction's by 0.02 eV on average (1% of the mean value), and by over 0.1 eV in 3 of 32. In tests, mostly of metals' grain boundaries, a new search in a cell of about twice the area changed the easiest direction's value by 0.15 eV on average (8% of the mean value), and by over 0.1 eV in 7 of 12, and the other direction's by 0.13 eV on average (6% of the mean value), and by over 0.1 eV in 3 of 11. One ordered boundary or interface at 0 K isn't a real one, which is more disordered and has many routes.", "lab_check": "This sort missed its lab check, of activation energies along wires' interfaces. Differences between liners or caps were off by 0.39 eV, or 128% of their measured size. Real liners and caps are often amorphous, and ours are crystals.", "clean_interface": {"method": "r²SCAN", "surface_cells_of_wire_and_partner": [3, 1], "angle_between_their_shortest_lattice_vectors_deg": 30.0, "wire_strain_percent": 0, "partner_principal_strains_percent": [-1.6, -1.6], "wire_thickness_A": 14.9, "partner_thickness_A": 9.7, "wire_atoms_in_a_full_layer": 12, "wire_atoms_added_at_the_interface": 0, "wires_outer_layers": [{"atoms": 12, "spacing_from_the_partners_first_layer_A": 1.98}], "pairs_across_the_interface": {"Ru-Al": {"shortest_A": 2.57, "within_3.2_A": {"pairs_per_nm2": 15.8, "mean_A": 2.57}}, "Ru-O": {"shortest_A": 2.3, "within_2.54_A": {"pairs_per_nm2": 15.8, "mean_A": 2.3}}}, "work_of_separation_J_m2": 1.55, "work_of_parting_one_layer_within_the_wire_J_m2": 6.49, "found_by": "learned potentials' searches over translations and the number of the wire's atoms, with the lowest forms relaxed in r²SCAN. The orientation and termination were chosen, and the interface was kept sharp.", "works_between_the_materials": "They're of this form in a slab with the oxide's far face bare, since a second interface raises them."}, "doubts": ["Some of these results are doubtful; see the notes after them."], "in_the_perfect_crystal": [{"defect": "the Ru vacancy", "searched": {"PET-MAD": {"starts": 5, "forms": 1, "paths": 2}, "r²SCAN": {"forms": 1, "paths": 1}}, "forms": [{"form": "A", "emptiest_Ru_site_before_it_was_emptied": {"neighbours_A": {"Ru": [2.64, 2.64, 2.64, 2.64, 2.64, 2.64, 2.7, 2.7, 2.7, 2.7, 2.7, 2.7]}, "next_atom_beyond_those_A": 3.78, "Voronoi_volume_A3": 13.5}, "nearest_atom_to_that_site_now_A": 2.61, "over_the_lowest_form_eV": {"r²SCAN": 0.0}}], "formation_energy_eV": {"r²SCAN": 2.89, "PBEsol": 3.11, "RPBE": 2.72}, "main_hops": [{"hop": 1, "between_forms": ["A", "A"], "atoms_that_move_A": [["Ru", 2.68]], "Ru_at_the_top": {"neighbours_A": {"Ru": [2.39, 2.44, 2.44, 2.55, 2.8, 2.81, 2.81, 2.81]}, "next_atom_beyond_those_A": 3.48, "Voronoi_volume_A3": 16.7, "Bader_charge_e": 0.09}, "top_over_its_two_ends_eV": {"r²SCAN": [2.38, 2.38]}, "top_over_the_lowest_form_eV": {"r²SCAN": 2.38}}], "lowest_route_in_any_direction": {"hops_in_a_repeat": 1, "repeat_A": 2.7, "highest_hop": 1, "migration_barrier_eV": {"r²SCAN": 2.38, "PBEsol": 2.45, "RPBE": 2.19}}}, {"defect": "the Ru interstitial", "searched": {"PET-MAD": {"starts": 44, "forms": 4, "paths": 1327}, "r²SCAN": {"forms": 4, "paths": 16, "further_tops_looked_at": 11}}, "forms": [{"form": "A", "Ru_atom_farthest_off_a_site": {"neighbours_A": {"Ru": [2.11, 2.21, 2.33, 2.38, 2.56, 2.64, 2.7, 2.8]}, "next_atom_beyond_those_A": 3.2, "Voronoi_volume_A3": 12.1, "from_the_nearest_Ru_site_A": 1.08, "Bader_charge_e": -0.03}, "host_atoms_well_off_their_sites": 2, "over_the_lowest_form_eV": {"r²SCAN": 0.0}}, {"form": "B", "Ru_atom_farthest_off_a_site": {"neighbours_A": {"Ru": [2.13, 2.14, 2.33, 2.34, 2.63, 2.64, 2.67, 2.68]}, "next_atom_beyond_those_A": 3.37, "Voronoi_volume_A3": 11.8, "from_the_nearest_Ru_site_A": 1.4, "Bader_charge_e": -0.05}, "host_atoms_well_off_their_sites": 1, "over_the_lowest_form_eV": {"r²SCAN": 0.0}}, {"form": "D", "Ru_atom_farthest_off_a_site": {"neighbours_A": {"Ru": [2.13, 2.13, 2.13]}, "next_atom_beyond_those_A": 2.67, "Voronoi_volume_A3": 11.5, "from_the_nearest_Ru_site_A": 1.56, "Bader_charge_e": 0.01}, "host_atoms_well_off_their_sites": 1, "over_the_lowest_form_eV": {"r²SCAN": 0.61}}], "formation_energy_eV": {"r²SCAN": 8.69, "PBEsol": 9.16, "RPBE": 8.12}, "main_hops": [{"hop": 1, "between_forms": ["A", "A"], "atoms_that_move_A": [["Ru", 0.69]], "Ru_at_the_top": {"neighbours_A": {"Ru": [2.11, 2.21, 2.33, 2.38, 2.56, 2.64, 2.7, 2.8]}, "next_atom_beyond_those_A": 3.2, "Voronoi_volume_A3": 12.1, "Bader_charge_e": -0.03}, "top": "Its higher end, as no barrier was found between the two.", "top_over_its_two_ends_eV": {"r²SCAN": [0.0, 0.0]}, "top_over_the_lowest_form_eV": {"r²SCAN": 0.0}}], "lowest_route_in_any_direction": {"hops_in_a_repeat": 6, "repeat_A": 12.79, "highest_hop": 1, "migration_barrier_eV": {"r²SCAN": 0.0, "PBEsol": 0.0, "RPBE": 0.0}}}], "at_the_interface": [{"defect": "the Ru vacancy", "searched": {"PET-MAD": {"starts": 20, "forms": 4, "paths": 10}, "r²SCAN": {"forms": 4, "paths": 3}}, "forms": [{"form": "A", "emptiest_Ru_site_before_it_was_emptied": {"height_A": -0.99, "neighbours_A": {"O": [2.3], "Ru": [2.56, 2.56, 2.61, 2.64, 2.64, 2.65, 2.65, 2.83, 2.83], "Al": [2.57]}, "next_atom_beyond_those_A": 3.45, "Voronoi_volume_A3": 13.2}, "nearest_atom_to_that_site_now_A": 2.32, "over_the_lowest_form_eV": {"r²SCAN": 0.0}}, {"form": "B", "emptiest_Ru_site_before_it_was_emptied": {"height_A": -3.04, "neighbours_A": {"Ru": [2.56, 2.56, 2.56, 2.65, 2.65, 2.65, 2.7, 2.7, 2.7, 2.7, 2.7, 2.7]}, "next_atom_beyond_those_A": 3.77, "Voronoi_volume_A3": 13.2}, "nearest_atom_to_that_site_now_A": 2.45, "over_the_lowest_form_eV": {"r²SCAN": 1.54}}, {"form": "C", "emptiest_Ru_site_before_it_was_emptied": {"height_A": -3.04, "neighbours_A": {"Ru": [2.56, 2.56, 2.56, 2.65, 2.65, 2.65, 2.7, 2.7, 2.7, 2.7, 2.7, 2.7]}, "next_atom_beyond_those_A": 3.76, "Voronoi_volume_A3": 13.2}, "nearest_atom_to_that_site_now_A": 2.45, "over_the_lowest_form_eV": {"r²SCAN": 1.62}}, {"form": "D", "emptiest_Ru_site_before_it_was_emptied": {"height_A": -3.03, "neighbours_A": {"Ru": [2.61, 2.61, 2.61, 2.65, 2.65, 2.65, 2.7, 2.7, 2.7, 2.7, 2.7, 2.7]}, "next_atom_beyond_those_A": 3.67, "Voronoi_volume_A3": 13.4}, "nearest_atom_to_that_site_now_A": 2.58, "over_the_lowest_form_eV": {"r²SCAN": 1.9}}], "main_hops": [{"hop": 1, "between_forms": ["A", "A"], "atoms_that_move_A": [["Ru", 2.54]], "Ru_at_the_top": {"height_A": -0.89, "neighbours_A": {"Ru": [2.42, 2.43, 2.45, 2.78, 2.86], "O": [2.54, 2.61], "Al": [2.66]}, "next_atom_beyond_those_A": 3.21, "Voronoi_volume_A3": 16.0, "moment_muB": 1.23}, "top_over_its_two_ends_eV": {"r²SCAN": [2.16, 2.16]}, "top_over_the_lowest_form_eV": {"r²SCAN": 2.16}}, {"hop": 2, "between_forms": ["A", "A"], "atoms_that_move_A": [["Ru", 2.56]], "Ru_at_the_top": {"height_A": -0.95, "neighbours_A": {"Ru": [2.41, 2.42, 2.45, 2.75, 2.83], "O": [2.61, 2.71], "Al": [2.68]}, "next_atom_beyond_those_A": 3.23, "Voronoi_volume_A3": 16.1, "Bader_charge_e": 0.15, "moment_muB": 1.19}, "top_over_its_two_ends_eV": {"r²SCAN": [2.3, 2.3]}, "top_over_the_lowest_form_eV": {"r²SCAN": 2.3}}], "lowest_route_along_[2-1-10]": {"hops_in_a_repeat": 2, "repeat_A": {"[2-1-10]": 4.06, "[01-10]": 2.34}, "highest_hop": 2, "migration_barrier_eV": {"r²SCAN": 2.3, "PBEsol": 2.4, "RPBE": 2.18}}, "lowest_route_along_[01-10]": {"hops_in_a_repeat": 2, "repeat_A": {"[2-1-10]": 4.06, "[01-10]": 2.34}, "highest_hop": 2, "migration_barrier_eV": {"r²SCAN": 2.3, "PBEsol": 2.4, "RPBE": 2.18}}}, {"defect": "the Ru interstitial", "searched": {"PET-MAD": {"starts": 80, "forms": 9, "paths": 252}, "r²SCAN": {"forms": 8, "paths": 5}}, "forms": [{"form": "A", "Ru_atom_farthest_off_a_site": {"height_A": 0.21, "neighbours_A": {"O": [2.02, 2.07, 2.09], "Ru": [2.28, 2.3, 2.32]}, "next_atom_beyond_those_A": 2.72, "Voronoi_volume_A3": 10.8, "from_the_nearest_Ru_site_A": 1.89}, "host_atoms_well_off_their_sites": 2, "over_the_lowest_form_eV": {"r²SCAN": 0.0}}, {"form": "B", "Ru_atom_farthest_off_a_site": {"height_A": 0.23, "neighbours_A": {"O": [2.05, 2.05, 2.06], "Ru": [2.31, 2.31, 2.31]}, "next_atom_beyond_those_A": 2.77, "Voronoi_volume_A3": 10.7, "from_the_nearest_Ru_site_A": 1.95}, "host_atoms_well_off_their_sites": 1, "over_the_lowest_form_eV": {"r²SCAN": 0.1}}, {"form": "C", "Ru_atom_farthest_off_a_site": {"height_A": 0.15, "neighbours_A": {"O": [2.07, 2.12, 2.17], "Ru": [2.27, 2.28, 2.31], "Al": [2.52]}, "next_atom_beyond_those_A": 2.74, "Voronoi_volume_A3": 10.9, "from_the_nearest_Ru_site_A": 1.86}, "host_atoms_well_off_their_sites": 2, "over_the_lowest_form_eV": {"r²SCAN": 0.81}}, {"form": "D", "Ru_atom_farthest_off_a_site": {"height_A": 0.14, "neighbours_A": {"O": [2.13, 2.13, 2.13], "Ru": [2.29, 2.29, 2.29]}, "next_atom_beyond_those_A": 2.54, "Voronoi_volume_A3": 10.9, "from_the_nearest_Ru_site_A": 1.9}, "host_atoms_well_off_their_sites": 2, "over_the_lowest_form_eV": {"r²SCAN": 0.89}}, {"form": "E", "Ru_atom_farthest_off_a_site": {"height_A": 0.1, "neighbours_A": {"O": [2.08, 2.09, 2.19], "Ru": [2.22, 2.23, 2.32]}, "next_atom_beyond_those_A": 2.76, "Voronoi_volume_A3": 11.0, "from_the_nearest_Ru_site_A": 1.72}, "host_atoms_well_off_their_sites": 2, "over_the_lowest_form_eV": {"r²SCAN": 0.97}}, {"form": "F", "Ru_atom_farthest_off_a_site": {"height_A": 0.17, "neighbours_A": {"O": [2.11, 2.11, 2.11], "Ru": [2.29, 2.29, 2.3], "Al": [2.53]}, "next_atom_beyond_those_A": 2.81, "Voronoi_volume_A3": 10.9, "from_the_nearest_Ru_site_A": 1.92}, "host_atoms_well_off_their_sites": 1, "over_the_lowest_form_eV": {"r²SCAN": 0.98}}, {"form": "G", "Ru_atom_farthest_off_a_site": {"height_A": -1.3, "neighbours_A": {"Ru": [2.22, 2.22, 2.22, 2.24]}, "next_atom_beyond_those_A": 3.0, "Voronoi_volume_A3": 13.6, "from_the_nearest_Ru_site_A": 1.66}, "host_atoms_well_off_their_sites": 2, "over_the_lowest_form_eV": {"r²SCAN": 2.13}}, {"form": "H", "Ru_atom_farthest_off_a_site": {"height_A": -1.37, "neighbours_A": {"Ru": [2.22, 2.24, 2.24, 2.24], "Al": [2.53]}, "next_atom_beyond_those_A": 3.01, "Voronoi_volume_A3": 12.9, "from_the_nearest_Ru_site_A": 1.66}, "host_atoms_well_off_their_sites": 1, "over_the_lowest_form_eV": {"r²SCAN": 2.95}}], "main_hops": [{"hop": 1, "between_forms": ["A", "B"], "atoms_that_move_A": [["Al", 1.07]], "Al_at_the_top": {"height_A": 1.43, "neighbours_A": {"O": [1.7, 1.71, 1.73]}, "next_atom_beyond_those_A": 2.31, "Voronoi_volume_A3": 9.1}, "top_over_its_two_ends_eV": {"r²SCAN": [0.43, 0.33]}, "top_over_the_lowest_form_eV": {"r²SCAN": 0.43}}, {"hop": 2, "between_forms": ["A", "E"], "atoms_that_move_A": [["Ru", 1.35]], "Ru_at_the_top": {"height_A": 0.09, "neighbours_A": {"O": [2.05, 2.07], "Ru": [2.18, 2.2]}, "next_atom_beyond_those_A": 2.43, "Voronoi_volume_A3": 11.0}, "top_over_its_two_ends_eV": {"r²SCAN": [1.18, 0.21]}, "top_over_the_lowest_form_eV": {"r²SCAN": 1.18}}, {"hop": 3, "between_forms": ["F", "C"], "atoms_that_move_A": [["Al", 1.07]], "Al_at_the_top": {"height_A": 1.4, "neighbours_A": {"O": [1.71, 1.71, 1.72]}, "next_atom_beyond_those_A": 2.32, "Voronoi_volume_A3": 9.1}, "top_over_its_two_ends_eV": {"r²SCAN": [0.28, 0.45]}, "top_over_the_lowest_form_eV": {"r²SCAN": 1.26}}, {"hop": 4, "between_forms": ["C", "E"], "atoms_that_move_A": [["Ru", 1.54]], "Ru_at_the_top": {"height_A": 0.08, "neighbours_A": {"O": [2.08, 2.1], "Ru": [2.18, 2.19]}, "next_atom_beyond_those_A": 2.46, "Voronoi_volume_A3": 11.1}, "top_over_its_two_ends_eV": {"r²SCAN": [0.7, 0.54]}, "top_over_the_lowest_form_eV": {"r²SCAN": 1.51}}], "lowest_route_along_[2-1-10]": {"hops_in_a_repeat": 8, "repeat_A": {"[2-1-10]": 4.06, "[01-10]": 2.34}, "highest_hop": 4, "migration_barrier_eV": {"r²SCAN": 1.51, "PBEsol": 1.57, "RPBE": 1.45}}, "lowest_route_along_[01-10]": {"hops_in_a_repeat": 8, "repeat_A": {"[2-1-10]": 4.06, "[01-10]": 2.34}, "highest_hop": 4, "migration_barrier_eV": {"r²SCAN": 1.51, "PBEsol": 1.57, "RPBE": 1.45}}}], "result": {"in the perfect crystal": {"carried_in_r²SCAN_by": "the Ru vacancy", "activation_energy_eV": {"r²SCAN": 5.27, "PBEsol": 5.57, "RPBE": 4.91}}, "along [2-1-10]": {"carried_in_r²SCAN_by": "the Ru vacancy", "activation_energy_eV": {"r²SCAN": 3.57, "PBEsol": 3.71, "RPBE": 3.24}}, "along [01-10]": {"carried_in_r²SCAN_by": "the Ru vacancy", "activation_energy_eV": {"r²SCAN": 3.57, "PBEsol": 3.71, "RPBE": 3.24}}, "easiest_direction_less_the_perfect_crystal_eV": {"r²SCAN": -1.7, "PBEsol": -1.86, "RPBE": -1.67}, "agreement": "The methods agree on the sign. In r²SCAN, PBEsol and RPBE the activation energy is lower along the interface. They span 0.19 eV, or 10% of the largest.", "log10_rates": {"about": "The common logarithm of (kT/h) exp(−E/kT), per second, with that activation energy as E. The prefactor is assumed, and entropies and correlation are left out, so it may be off by a few powers of ten.", "at_100_C": {"easiest direction": {"r²SCAN": -35.3, "PBEsol": -37.2, "RPBE": -30.9, "spread": 6.3}, "perfect crystal": {"r²SCAN": -58.3, "PBEsol": -62.3, "RPBE": -53.4, "spread": 8.9}}, "at_400_C": {"easiest direction": {"r²SCAN": -13.6, "PBEsol": -14.6, "RPBE": -11.1, "spread": 3.5}, "perfect crystal": {"r²SCAN": -26.3, "PBEsol": -28.6, "RPBE": -23.6, "spread": 5.0}}}}, "structures": {"of": "the Ru vacancy, at the interface, relaxed in r²SCAN", "cell_A": [[8.113, 4.684, 0.0], [-8.113, 4.684, 0.0], [0.0, 0.0, 24.559]], "interface_at_z_A": 12.28, "symbols": "O O O Al O O O Al O O O Al O O O Al Ru Ru Ru Ru Ru Ru Ru Ru Ru Ru Ru Ru Al O O O Al Al O O O Al Al O O O Al Al Al O O O Al Al O O O Al Al O O O Al Al Al O O O Al Al O O O Al Al O O O Al Al Al O O O Al Al O O O Al Al O O O Al Al Ru Ru Ru Ru Ru Ru Ru Ru Ru Ru Ru Ru Ru Ru Ru Ru Ru Ru Ru Ru Ru Ru Ru Ru Ru Ru Ru Ru Ru Ru Ru Ru Ru Ru Ru Ru Ru Ru Ru Ru Ru Ru Ru Ru Ru Ru Ru Ru Ru Ru Ru Ru Ru Ru Ru Ru Ru Ru Ru Ru Ru Ru Ru Ru Ru Ru Ru Ru Ru Ru Ru", "lowest_form_A": [[1.32, 0.84, 20.12], [2.66, 3.07, 20.12], [0.07, 3.12, 20.12], [-1.35, 2.34, 20.74], [-2.73, 3.18, 20.12], [-1.39, 5.41, 20.12], [-3.99, 5.46, 20.12], [-5.41, 4.68, 20.74], [5.38, 3.18, 20.12], [6.72, 5.41, 20.12], [4.12, 5.46, 20.12], [2.7, 4.68, 20.74], [1.32, 5.53, 20.12], [2.66, 7.75, 20.12], [0.07, 7.8, 20.12], [-1.35, 7.03, 20.74], [1.35, 3.9, 23.19], [0.01, 1.56, 23.19], [2.7, 1.57, 23.19], [-2.71, 6.24, 23.19], [-4.05, 3.9, 23.19], [-1.35, 3.91, 23.19], [5.4, 6.24, 23.19], [4.06, 3.9, 23.19], [6.76, 3.91, 23.19], [1.35, 8.58, 23.19], [0.01, 6.24, 23.19], [2.7, 6.25, 23.19], [0.0, 0.0, 13.28], [1.46, 3.78, 13.69], [0.04, 1.69, 13.57], [2.57, 1.51, 13.57], [-1.34, 2.36, 14.55], [1.36, 2.36, 14.85], [-1.33, 0.87, 15.72], [-0.1, 3.06, 15.77], [-2.62, 3.07, 15.71], [0.0, -0.01, 16.68], [-1.34, 2.35, 17.18], [0.03, 1.44, 17.95], [2.8, 1.63, 17.95], [1.25, 3.94, 17.95], [1.35, 2.34, 19.02], [0.0, 0.0, 19.27], [-4.06, 2.33, 13.28], [-2.61, 6.15, 13.56], [-4.02, 4.02, 13.57], [-1.42, 3.89, 13.55], [-5.4, 4.68, 14.56], [-2.68, 4.68, 14.81], [-5.39, 3.21, 15.72], [-4.13, 5.42, 15.72], [-6.68, 5.4, 15.73], [-4.05, 2.34, 16.69], [-5.4, 4.68, 17.18], [-4.03, 3.79, 17.94], [-1.27, 3.98, 17.95], [-2.81, 6.28, 17.95], [-2.7, 4.68, 19.02], [-4.06, 2.34, 19.27], [4.05, 2.35, 13.3], [5.52, 6.16, 13.56], [4.09, 4.04, 13.58], [6.64, 3.85, 13.57], [2.7, 4.67, 14.59], [5.42, 4.68, 14.83], [2.74, 3.21, 15.77], [3.98, 5.43, 15.73], [1.46, 5.42, 15.78], [4.07, 2.34, 16.7], [2.71, 4.68, 17.19], [4.09, 3.79, 17.95], [6.85, 3.97, 17.94], [5.32, 6.28, 17.94], [5.41, 4.68, 19.02], [4.06, 2.34, 19.27], [0.13, 4.6, 13.07], [1.45, 8.48, 13.57], [0.04, 6.3, 13.55], [2.58, 6.19, 13.57], [-1.33, 6.99, 14.54], [1.36, 7.0, 14.82], [-1.34, 5.56, 15.74], [-0.08, 7.76, 15.71], [-2.62, 7.74, 15.72], [0.01, 4.68, 16.68], [-1.35, 7.02, 17.17], [0.02, 6.14, 17.95], [2.8, 6.32, 17.95], [1.25, 8.62, 17.94], [1.35, 7.02, 19.02], [0.0, 4.68, 19.27], [-0.0, 0.0, 0.7], [-1.36, 2.35, 0.67], [1.35, 2.35, 0.7], [-2.71, 1.57, 2.83], [-0.01, 1.57, 2.82], [2.7, 1.57, 2.82], [-0.02, 0.01, 4.96], [-1.37, 2.35, 4.98], [1.34, 2.35, 4.97], [-2.73, 1.58, 7.12], [-0.01, 1.57, 7.11], [2.68, 1.58, 7.1], [-0.02, 0.01, 9.26], [-1.36, 2.36, 9.24], [1.33, 2.4, 9.24], [0.02, 1.67, 11.28], [2.61, 1.57, 11.29], [-4.06, 2.35, 0.7], [-5.41, 4.69, 0.67], [-2.71, 4.69, 0.7], [-6.77, 3.91, 2.83], [-4.07, 3.91, 2.83], [-1.36, 3.91, 2.82], [-4.07, 2.35, 4.96], [-5.42, 4.69, 4.96], [-2.72, 4.69, 4.97], [-6.78, 3.92, 7.12], [-4.08, 3.91, 7.11], [-1.37, 3.92, 7.11], [-4.08, 2.36, 9.26], [-5.44, 4.7, 9.24], [-2.74, 4.7, 9.23], [-2.66, 6.22, 11.29], [-4.09, 3.99, 11.29], [-1.45, 3.88, 11.28], [4.05, 2.35, 0.7], [2.7, 4.69, 0.66], [5.41, 4.69, 0.7], [1.34, 3.91, 2.84], [4.05, 3.91, 2.82], [6.75, 3.91, 2.83], [4.04, 2.35, 4.98], [2.69, 4.69, 4.96], [5.4, 4.69, 4.97], [1.33, 3.91, 7.12], [4.03, 3.91, 7.11], [6.74, 3.92, 7.11], [4.02, 2.36, 9.27], [2.64, 4.67, 9.24], [5.39, 4.7, 9.24], [5.46, 6.23, 11.29], [4.01, 3.98, 11.29], [6.66, 3.9, 11.29], [-0.0, 4.69, 0.69], [-1.36, 7.03, 0.67], [1.35, 7.03, 0.71], [-2.72, 6.25, 2.83], [-0.01, 6.25, 2.82], [2.69, 6.25, 2.82], [-0.02, 4.69, 4.96], [-1.37, 7.04, 4.97], [1.34, 7.03, 4.99], [-2.73, 6.26, 7.12], [-0.02, 6.25, 7.11], [2.69, 6.25, 7.11], [0.01, 4.68, 9.25], [-1.38, 7.05, 9.23], [1.33, 7.02, 9.24], [1.39, 8.55, 11.29], [-0.02, 6.34, 11.28], [2.61, 6.18, 11.28]], "top_of_the_easiest_route_A": [[1.32, 0.84, 20.12], [2.66, 3.07, 20.12], [0.07, 3.12, 20.12], [-1.35, 2.34, 20.74], [-2.73, 3.18, 20.12], [-1.39, 5.41, 20.12], [-3.99, 5.46, 20.12], [-5.41, 4.68, 20.74], [5.38, 3.18, 20.12], [6.72, 5.41, 20.12], [4.12, 5.46, 20.12], [2.7, 4.68, 20.74], [1.32, 5.53, 20.12], [2.66, 7.75, 20.12], [0.07, 7.8, 20.12], [-1.35, 7.03, 20.74], [1.35, 3.9, 23.19], [0.01, 1.56, 23.19], [2.7, 1.57, 23.19], [-2.71, 6.24, 23.19], [-4.05, 3.9, 23.19], [-1.35, 3.91, 23.19], [5.4, 6.24, 23.19], [4.06, 3.9, 23.19], [6.76, 3.91, 23.19], [1.35, 8.58, 23.19], [0.01, 6.24, 23.19], [2.7, 6.25, 23.19], [0.0, 0.01, 13.3], [1.52, 3.78, 13.61], [0.06, 1.7, 13.57], [2.62, 1.51, 13.59], [-1.33, 2.35, 14.56], [1.38, 2.35, 14.84], [-1.32, 0.86, 15.72], [-0.08, 3.07, 15.75], [-2.62, 3.06, 15.71], [0.01, -0.01, 16.69], [-1.33, 2.34, 17.18], [0.03, 1.44, 17.95], [2.8, 1.63, 17.95], [1.25, 3.94, 17.96], [1.36, 2.34, 19.02], [0.0, 0.0, 19.27], [-4.04, 2.31, 13.31], [-2.62, 6.16, 13.55], [-4.0, 4.01, 13.57], [-1.42, 3.88, 13.55], [-5.39, 4.67, 14.57], [-2.68, 4.68, 14.81], [-5.39, 3.21, 15.73], [-4.13, 5.41, 15.74], [-6.67, 5.4, 15.73], [-4.04, 2.34, 16.7], [-5.4, 4.68, 17.18], [-4.03, 3.79, 17.95], [-1.26, 3.98, 17.94], [-2.8, 6.28, 17.95], [-2.7, 4.68, 19.02], [-4.06, 2.34, 19.27], [4.07, 2.4, 13.21], [5.54, 6.14, 13.56], [4.11, 4.03, 13.68], [6.65, 3.85, 13.56], [2.72, 4.67, 14.61], [5.41, 4.66, 14.84], [2.72, 3.22, 15.79], [3.99, 5.44, 15.76], [1.45, 5.41, 15.76], [4.07, 2.33, 16.69], [2.71, 4.68, 17.2], [4.09, 3.79, 17.96], [6.86, 3.97, 17.94], [5.32, 6.28, 17.94], [5.41, 4.68, 19.02], [4.06, 2.34, 19.27], [0.12, 4.6, 13.08], [1.45, 8.48, 13.57], [0.05, 6.3, 13.54], [2.59, 6.2, 13.58], [-1.33, 6.99, 14.54], [1.36, 7.0, 14.82], [-1.33, 5.56, 15.73], [-0.07, 7.76, 15.71], [-2.59, 7.73, 15.75], [0.01, 4.68, 16.68], [-1.35, 7.02, 17.17], [0.02, 6.14, 17.94], [2.8, 6.32, 17.96], [1.25, 8.62, 17.94], [1.35, 7.02, 19.02], [0.0, 4.68, 19.27], [-0.0, 0.0, 0.7], [-1.36, 2.35, 0.67], [1.35, 2.35, 0.7], [-2.71, 1.57, 2.82], [-0.01, 1.57, 2.82], [2.69, 1.57, 2.82], [-0.02, 0.02, 4.96], [-1.37, 2.36, 4.97], [1.34, 2.35, 4.98], [-2.72, 1.57, 7.11], [-0.01, 1.58, 7.12], [2.69, 1.57, 7.12], [-0.02, 0.03, 9.26], [-1.37, 2.36, 9.25], [1.38, 2.42, 9.3], [0.02, 1.69, 11.3], [2.62, 1.39, 11.34], [-4.06, 2.35, 0.7], [-5.41, 4.69, 0.66], [-2.71, 4.69, 0.7], [-6.77, 3.91, 2.82], [-4.07, 3.91, 2.82], [-1.36, 3.91, 2.82], [-4.06, 2.36, 4.96], [-5.43, 4.7, 4.96], [-2.72, 4.7, 4.97], [-6.8, 3.92, 7.11], [-4.07, 3.91, 7.1], [-1.37, 3.91, 7.11], [-4.07, 2.34, 9.25], [-5.44, 4.65, 9.23], [-2.75, 4.7, 9.23], [-2.66, 6.2, 11.29], [-4.08, 3.94, 11.28], [-1.48, 3.85, 11.29], [4.05, 2.35, 0.7], [2.7, 4.68, 0.66], [5.4, 4.69, 0.7], [1.34, 3.91, 2.83], [4.04, 3.91, 2.83], [6.75, 3.91, 2.82], [4.04, 2.35, 4.98], [2.69, 4.7, 4.96], [5.4, 4.7, 4.96], [1.32, 3.92, 7.09], [4.04, 3.91, 7.09], [6.74, 3.92, 7.11], [3.99, 2.39, 9.31], [2.67, 4.72, 9.11], [5.35, 4.66, 9.23], [5.44, 6.16, 11.28], [2.77, 3.8, 11.33], [6.68, 3.89, 11.28], [-0.0, 4.69, 0.69], [-1.36, 7.03, 0.67], [1.35, 7.03, 0.7], [-2.72, 6.25, 2.82], [-0.01, 6.25, 2.82], [2.69, 6.25, 2.81], [-0.02, 4.7, 4.96], [-1.37, 7.04, 4.97], [1.32, 7.04, 4.96], [-2.73, 6.27, 7.1], [-0.03, 6.25, 7.11], [2.69, 6.3, 7.04], [-0.02, 4.66, 9.24], [-1.39, 7.06, 9.23], [1.31, 7.02, 9.22], [1.35, 8.51, 11.29], [-0.04, 6.32, 11.27], [2.62, 6.25, 11.27]]}, "notes_on_the_results": {"doubts": ["For the Ru vacancy, at the interface: the final single point at its highest point along [2-1-10] is magnetic, which lowers it by 0.07 eV in r²SCAN, and it wasn't relaxed in that state.", "For the Ru vacancy, at the interface: the final single point at its highest point along [01-10] is magnetic, which lowers it by 0.07 eV in r²SCAN, and it wasn't relaxed in that state."]}, "run_times": ["search for forms and paths on the learned potential PET-MAD, 3 runs (97 to 165 atoms): 34 to 3,045 s each on 16 vCPUs (AMD EPYC).", "r²SCAN relaxations of forms, paths and saddles in the DFT code, 50 runs (95 to 165 atoms): 220 to 13,677 s each on 8 vCPUs (AMD EPYC, AMD EPYC 9755, Intel Xeon).", "search for forms and paths on the learned potential PET-MAD, 31 runs (95 to 165 atoms): 2 to 2,826 s each on 8 vCPUs (AMD EPYC, Intel Xeon).", "r²SCAN single point, with a search for lower electronic states, in the DFT code, 23 runs (97 to 165 atoms): 33 to 79 s each on one H100.", "PBEsol stresses of the perfect crystal, for its lattice, in the DFT code (2 atoms): 13 s on 16 vCPUs (AMD EPYC).", "PBEsol single point, with a search for lower electronic states, in the DFT code, 5 runs (163 to 165 atoms): 27 to 34 s each on one H100.", "RPBE stresses of the perfect crystal, for its lattice, in the DFT code (2 atoms): 13 s on 16 vCPUs (AMD EPYC).", "RPBE single point, with a search for lower electronic states, in the DFT code, 5 runs (163 to 165 atoms): 29 to 48 s each on one H100.", "r²SCAN single point, with a search for lower electronic states, in the DFT code, 2 runs (95 atoms): 861 to 1,353 s each on 8 vCPUs (Intel Xeon).", "PBEsol single point, with a search for lower electronic states, in the DFT code, 5 runs (95 to 97 atoms): 311 to 764 s each on 8 vCPUs (AMD EPYC, AMD EPYC 9755).", "RPBE single point, with a search for lower electronic states, in the DFT code, 5 runs (95 to 97 atoms): 395 to 741 s each on 8 vCPUs (AMD EPYC, AMD EPYC 9755).", "r²SCAN single point, with a search for lower electronic states, in the DFT code (96 atoms): 357 s on 16 vCPUs (AMD EPYC)."]}